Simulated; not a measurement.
{"formula": "Pb7TeO13", "space_group": "R3m", "property": "refractive index and optical absorption", "method": {"name": "r²SCAN by independent particles, moved to HSE06's gap, without excitons, local fields, phonons or spin–orbit coupling", "program": "dft", "known_error": "In our tests on 54 crystals with direct gaps over 1.2 eV, it missed the refractive index measured below the gap by 3% on average, while Abbe numbers were about a quarter too high, and absorption near the edge was often only half the measured."}, "notes": ["If p, d or f levels of Pb and Te form a band edge, spin–orbit coupling mixes them, which can brighten a weak or forbidden transition, though not one that parity forbids.", "The onsets share the error of HSE06's gap. In our tests on 150 semiconductors to which it gave 1 to 4 eV, HSE06 missed the measured gap by 0.3 eV on average, and was up to about 1 eV too narrow in ionic ones.", "The remaining notes are on the crystal's structure and ground state.", "The gap in r²SCAN is typically 20 to 30% too narrow, by our tests."], "structure": {"cell": {"a": 7.633, "c": 19.23}, "sites": [["Pb", "3a", 0, 0, 0], ["Pb", "9b", 0.1665, 0.8335, 0.3274], ["Pb", "9b", 0.1671, 0.8329, 0.8284], ["Te", "3a", 0, 0, 0.4932], ["O", "3a", 0, 0, 0.126], ["O", "9b", 0.1225, 0.8775, 0.4389], ["O", "9b", 0.14, 0.86, 0.6941], ["O", "9b", 0.1957, 0.8043, 0.9606], ["O", "9b", 0.2097, 0.7903, 0.2143]], "relaxed_in": "r²SCAN", "starting_structure": "a guess, made by putting other elements into another crystal's structure, and relaxing or resizing it with learned potentials"}, "values": {"refractive_index_at_long_wavelengths": 2.31, "electronic_permittivity": 5.34, "refractive_index_at_589_nm": 2.45, "refractive_index_at_589_nm_by_polarisation": {"across c": 2.46, "along c": 2.43}, "birefringence_at_long_wavelengths": 0.02, "birefringence_at_589_nm": 0.029, "abbe_number": null, "onset_of_direct_absorption_at_1_per_μm_eV": 2.67, "onset_above_band_gap_eV": 0.53, "onset_of_direct_absorption_at_10_per_μm_eV": 3.58, "direct_absorption_at_589_nm_per_μm": 0, "efficiency_of_an_ideal_solar_cell_0.5_μm_thick_by_direct_absorption_percent": 7.5}, "ground_state": {"method": "r²SCAN", "program": "dft", "energy_above_hull_meV_per_atom": 0, "magnetic_order": "none"}, "notes_on_the_results": {"notes": ["Every transition is moved up by 0.71 eV, which makes the least direct gap 2.40 eV, as in HSE06. The band gap in HSE06 is 2.14 eV, and without phonons nothing is absorbed between the two.", "The transition across r²SCAN's least direct gap, at Γ, is forbidden or nearly so: its Kane energy 2|p|²/m is under 0.01 eV. The first transition at that point whose mean Kane energy is 1 eV or more lies 1.22 eV higher.", "The polarisations' onsets lie close together: their spread, from where one reaches 1 per μm to where all do, is 0.05 eV.", "Up to 9 eV, the mean ε₂, smoothed by 0.1 eV, has peaks of 4.8 at 3.8 eV and 6.8 at 6.7 eV.", "The mean index rises by 0.1586 from 656 to 486 nm, for an Abbe number of 9.1, which doesn't count, since the crystal absorbs at or near those wavelengths.", "Sunlight (AM1.5G) offers 11.8 mA/cm² above the band gap of 2.14 eV, of which a film 500 nm thick on a mirror, with no reflection at its front, absorbs 4.5 by direct transitions. With only the radiative loss of a perfect absorber with that gap, a film's efficiency would be 7.5%.", "Spin–orbit coupling, which is left out, narrows the band gap by 0.05 eV, but hardly changes the least direct one."]}, "run_times": {"this_property": ["HSE06 single point with band energies (21 atoms, 3×3×3 k-mesh, bands at 4 k-points): 45 s on 16 vCPUs (Intel Xeon).", "r²SCAN single point with independent-particle optics (21 atoms, 4×4×4 k-mesh, 164 bands, k·p interpolation between the k-points): 98 s on 4 vCPUs (Intel Xeon).", "r²SCAN single point with independent-particle optics (21 atoms, 4×4×4 k-mesh, 1 k-point for the optics, 31 empty bands): 38 s on 4 vCPUs (Intel Xeon).", "Together these used 21 vCPU-minutes."]}}